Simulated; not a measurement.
{"formula": "MoSe2", "space_group": "P6_3/mmc", "property": "a dopant's or impurity's charge states, levels and formation energy", "of": {"defect": "interstitial Ru"}, "series": ["Guests between the atoms in MoSe2 (P6_3/mmc)", "Ru between the atoms in different crystals"], "results": {"r²SCAN+rVV10": {"method": {"name": "r²SCAN+rVV10 supercell at one k-point, searched from several starting structures in PBEsol, corrected for its size, and set against HSE06's band edges, with the energies of the states that are stable or nearly so from a larger supercell of 114 atoms at four k-points", "program": "VASP 6.6.1 for the supercells and the alignment of the band edges, and our DFT code for the host's permittivities, gap in HSE06 and competing phases, with our own scripts for the search, the relaxations and the size correction", "known_error": "As it's run here, against 10 measured levels of interstitials (all in Si or Ge), this method was 0.08 eV off on average, or 7% of the gap (18% at worst), where guessing mid-gap is 27% off. Any that it didn't find in the gap (2) count as at its edge. That passed our mark. As it's run here, against 33 measured levels of 4d and 5d metals on a site (21 in Si or Ge), this method was 0.18 eV off on average, or 14% of the gap (35% at worst), and mostly too high, where guessing mid-gap is 26% off. Any that it didn't find in the gap (5) count as at its edge. That passed our mark. The tests of the method as it's run here weren't blind: the calculation, and our rules for which values count, were refined after results on those cases had been seen, though nothing was fitted to them. Formation energies were checked only for 8 interstitial 3d metals in Si, and were 0.43 eV (16%) from measured ones on average, and mostly too low.", "formation_energies": "They are VASP's, all lowered by 0.05 eV, which is our DFT code's difference from it on single points at a charge of 0, each with its own elements. That is because VASP's PAW files here are lighter."}, "values": {"host_band_gap_in_HSE06_eV": 1.39, "stable_charges": [2, 1, 0, -1, -2], "transition_levels": [{"charges": "+2/+1", "above_valence_band_eV": 0.39, "below_conduction_band_eV": 1.01}, {"charges": "+1/0", "above_valence_band_eV": 0.48, "below_conduction_band_eV": 0.92}, {"charges": "0/-1", "above_valence_band_eV": 0.83, "below_conduction_band_eV": 0.56}, {"charges": "-1/-2", "above_valence_band_eV": 1.16, "below_conduction_band_eV": 0.24}], "formation_energy_with_fermi_level_at_valence_band_top_eV": {"+2": 2.59, "+1": 2.98, "0": 3.45, "-1": 4.29, "-2": 5.44}, "formation_energy_with_fermi_level_in_mid_gap_eV": 3.45, "growth_for_these_energies": {"favours_the_defect": "most", "chemical_potentials_from_elements_at_0_K_eV": {"Ru": -0.09}, "in_equilibrium_with": ["solid RuMo₂Se₄ from the Materials Project"]}, "unpaired_electrons": {"+2": 0, "+1": null, "0": null, "-1": 1, "-2": 0}}, "bader_charges": {"method": "Bader's partition of r²SCAN+rVV10's density in our DFT code, on VASP's structures and spins, in units of e. They are usually much smaller than formal charges.", "by_the_cell's_charge": {"+2": {"guest": 0.52, "nearest_neighbours": [{"element": "Se", "count": 6, "mean_charge": -0.53, "in_the_perfect_crystal": -0.53}]}, "+1": {"guest": 0.36, "nearest_neighbours": [{"element": "Se", "count": 4, "mean_charge": -0.53, "in_the_perfect_crystal": -0.53}]}, "0": {"guest": 0.23, "nearest_neighbours": [{"element": "Se", "count": 4, "mean_charge": -0.53, "in_the_perfect_crystal": -0.53}]}, "−1": {"guest": 0.12, "nearest_neighbours": [{"element": "Se", "count": 4, "mean_charge": -0.53, "in_the_perfect_crystal": -0.53}]}, "−2": {"guest": 0.04, "nearest_neighbours": [{"element": "Mo", "count": 1, "mean_charge": 0.97, "in_the_perfect_crystal": 1.07}, {"element": "Se", "count": 4, "mean_charge": -0.55, "in_the_perfect_crystal": -0.53}]}}}, "second_code": {"method": "Our DFT code repeated the stable states in r²SCAN+rVV10 as single points on VASP's structures and spins, with its own PAW files and its own energies of the elements. It then searched each for a lower electronic state, with the spin free and the atoms held. The structures, the band edges, any change in a larger supercell and any hydrogen-like estimate are taken from the first calculation, so those aren't checked.", "levels_above_valence_band": {"(+2/+1)": {"VASP_eV": 0.39, "dft_eV": 0.39, "difference_as_percent_of_the_gap": 0.1}, "(+1/0)": {"VASP_eV": 0.48, "dft_eV": 0.49, "difference_as_percent_of_the_gap": 0.9}, "(0/−1)": {"VASP_eV": 0.83, "dft_eV": 0.85, "difference_as_percent_of_the_gap": 1.1}, "(−1/−2)": {"VASP_eV": 1.16, "dft_eV": 1.17, "difference_as_percent_of_the_gap": 0.6}}, "formation_energy_from_the_elements_in_mid_gap": {"VASP_eV": 3.42, "dft_eV": 3.37, "difference_as_percent": -1.5}, "search_by_charge": {"+2": "It found no state more than 0.05 eV lower.", "+1": "It found no state more than 0.05 eV lower.", "0": "It found no state more than 0.05 eV lower.", "−1": "It found no state more than 0.05 eV lower.", "−2": "It found no state more than 0.05 eV lower."}}, "g0w0": {"method": "Our DFT code ran G₀W₀ from r²SCAN, without spin–orbit coupling, on the host's own cell, with a k-mesh of 5×5×2, and on the defect's closed shells, with the supercell's 54 sites and one k-point. A closed shell's quasiparticle gives the level with the atoms held, and our own code corrects that for the cell's size, taking its charge as a point. It also adds the change that treating the layers as dielectric slabs makes to r²SCAN+rVV10's level in that cell. VASP's energy of the relaxation that follows is added where an electron leaves, and subtracted where one arrives. A level that takes several electrons at once is the mean of its steps. These levels weren't converged in the cell's size or checked against measurements, and a d or f level can depend strongly on the functional from which G₀W₀ starts.", "host's_gap_eV": 1.3, "levels": {"(−1/−2)": {"r²SCAN+rVV10's_level_as_percent_of_HSE06's_gap": 83, "G₀W₀'s_level_above_its_valence_band_eV": 1.21, "as_percent_of_its_gap": 93, "steps": [{"from_charge": -2, "to_charge": -1, "G₀W₀'s_level_with_the_atoms_held_eV": 1.14, "r²SCAN+rVV10's_relaxation_energy_eV": 0.08}]}}}}, "HSE06": {"method": {"name": "HSE06 supercell at one k-point, with the atoms relaxed from where r²SCAN+rVV10 left them after a search in PBEsol, and corrected for its size, with r²SCAN+rVV10's changes of energy in a larger supercell of 114 atoms at four k-points", "program": "Our DFT code, after the semilocal runs in VASP 6.6.1, with our own scripts for the search, the relaxations and the size correction", "known_error": "As it's run here, against 9 measured levels of interstitials (all in Si or Ge), this method was 0.13 eV off on average, or 12% of the gap (28% at worst), where guessing mid-gap is 26% off. Any that it didn't find in the gap (2) count as at its edge. That missed our pass mark, since it lacked over a fifth of the levels. It gave no value for 1 more. As it's run here, against 33 measured levels of 4d and 5d metals on a site (21 in Si or Ge), this method was 0.12 eV off on average, or 10% of the gap (32% at worst), and mostly too high, where guessing mid-gap is 26% off. Any that it didn't find in the gap (6) count as at its edge. That passed our mark. The tests of the method as it's run here weren't blind: the calculation, and our rules for which values count, were refined after results on those cases had been seen, though nothing was fitted to them."}, "values": {"host_band_gap_eV": 1.41, "stable_charges": [2, 1, 0, -1, -2], "transition_levels": [{"charges": "+2/+1", "above_valence_band_eV": 0.4, "below_conduction_band_eV": 1.01}, {"charges": "+1/0", "above_valence_band_eV": 0.58, "below_conduction_band_eV": 0.83}, {"charges": "0/-1", "above_valence_band_eV": 0.96, "below_conduction_band_eV": 0.45}, {"charges": "-1/-2", "above_valence_band_eV": 1.23, "below_conduction_band_eV": 0.19}]}}, "DD-RSH-CAM": {"method": {"name": "DD-RSH-CAM supercell at one k-point, with the atoms relaxed from where r²SCAN+rVV10 left them after a search in PBEsol, and corrected for its size, with r²SCAN+rVV10's changes of energy in a larger supercell of 114 atoms at four k-points", "program": "Our DFT code, after the semilocal runs in VASP 6.6.1, with our own scripts for the search, the relaxations and the size correction", "known_error": "As it's run here, against 9 measured levels of interstitials (all in Si or Ge), this method was 0.23 eV off on average, or 20% of the gap (54% at worst), and mostly too high, where guessing mid-gap is 26% off. Any that it didn't find in the gap (2) count as at its edge. That missed our pass mark, since it lacked over a fifth of the levels. It gave no value for 1 more. As it's run here, against 31 measured levels of 4d and 5d metals on a site (21 in Si or Ge), this method was 0.17 eV off on average, or 13% of the gap (32% at worst), and mostly too high, where guessing mid-gap is 25% off. Any that it didn't find in the gap (6) count as at its edge. That passed our mark. It gave no value for 2 more. The tests of the method as it's run here weren't blind: the calculation, and our rules for which values count, were refined after results on those cases had been seen, though nothing was fitted to them."}, "values": {"host_band_gap_eV": 1.38, "stable_charges": [2, 1, 0, -1, -2], "transition_levels": [{"charges": "+2/+1", "above_valence_band_eV": 0.28, "below_conduction_band_eV": 1.1}, {"charges": "+1/0", "above_valence_band_eV": 0.66, "below_conduction_band_eV": 0.73}, {"charges": "0/-1", "above_valence_band_eV": 1.01, "below_conduction_band_eV": 0.37}, {"charges": "-1/-2", "above_valence_band_eV": 1.23, "below_conduction_band_eV": 0.15}]}}}, "formation_energy_from_the_elements_in_mid_gap": {"about": "The guest comes from its element at 0 K, and any atom that it replaces returns to its own, so no compound limits their chemical potentials. The Fermi level is in the middle of HSE06's gap, and each method has its own lowest charge there. The elements have r²SCAN's structures and magnetic orders in each method, but for weak moments and moves worth under 0.05 eV, and any change that r²SCAN found in a larger supercell is added in each. Unless it's noted otherwise, the r²SCAN and rev-vdW-DF2 values are VASP's, shifted by our DFT code's difference from it on single points in r²SCAN. The HSE06 value comes from the same code and supercells as its levels, with no dispersion forces. The rev-vdW-DF2 value comes from single points in VASP on r²SCAN's structures and spins, at each charge within 0.5 eV of the lowest in r²SCAN. HSE06's and rev-vdW-DF2's formation energies haven't been checked against measurements. The charge in mid-gap is 0 in r²SCAN+rVV10, 0 in HSE06, −1 in rev-vdW-DF2. HSE06's value rests on elemental Ru, and a hybrid is poorly suited to a metal with partly filled d bands.", "r²SCAN+rVV10": {"program": "VASP, shifted towards our DFT code", "charge": 0, "energy_eV": 3.37}, "HSE06": {"program": "our DFT code", "charge": 0, "energy_eV": 3.07, "by_charge_with_fermi_level_at_valence_band_top_eV": {"+2": 2.09, "+1": 2.49, "0": 3.07, "−1": 4.03, "−2": 5.26}}, "rev-vdW-DF2": {"program": "VASP, shifted towards our DFT code", "charge": -1, "energy_eV": 3.57}, "agreement": {"on_the_sign": "they agree", "spread_eV": 0.5, "spread_as_percent_of_the_mean_size": 15}}, "explaining_quantities": {"about": "These are for the first supercell, and the charges that came out stable, except those whose energy is only an estimate. Each functional relaxes from the last one's structure, and stops once it's predicted to gain under 8 meV more (16 in r²SCAN, after its first step), so distances may be a few hundredths of an Å off its own minimum, or still the last one's. One k-point can split bonds that should be equal, by as much as 6% for a soft centre in a narrow gap, and so a splitting of that size doesn't show a real distortion. A guest's move off its site may be false too. Orbitals are Kohn–Sham ones at the supercell's one k-point, which misses the band edges, and count from that functional's own valence-band top with no correction for the cell's charge, so they aren't transition levels. The nearest atoms needn't all be bonded.", "host_band_edges_on_r²SCAN+rVV10's_structure_with_the_mean_potentials_aligned": {"r²SCAN+rVV10": {"valence_band_top_eV": 0.0, "conduction_band_bottom_eV": 0.98}, "HSE06": {"valence_band_top_eV": -0.24, "conduction_band_bottom_eV": 1.15}}, "host_static_permittivity_in_r²SCAN_principal_values": [6.8, 16.4, 16.4], "r²SCAN+rVV10": {"moments_and_shares": "within VASP's atomic spheres", "by_charge": {"+2": {"nearest_atoms_Å": {"Se": [2.49, 2.49, 2.49, 2.5, 2.5, 2.5]}, "largest_move_of_a_host_atom_Å": 0.11, "the_cell's_moment_μB": 0, "highest_filled_orbital": {"eV": -0.24, "percent_on_the_guest": 1}, "lowest_empty_orbital": {"eV": 0.44, "percent_on_the_guest": 40}}, "+1": {"is_settled": false, "nearest_atoms_Å": {"Se": [2.35, 2.36, 2.37, 2.37], "Mo": [2.87]}, "largest_move_of_a_host_atom_Å": 0.27, "the_cell's_moment_μB": 3, "moment_on_the_guest_μB": 1.55, "highest_filled_orbital": {"eV": 0.01, "percent_on_the_guest": 22}, "lowest_empty_orbital": {"eV": 0.44, "percent_on_the_guest": 40}}, "0": {"is_settled": false, "nearest_atoms_Å": {"Se": [2.32, 2.33, 2.34, 2.37], "Mo": [2.85]}, "largest_move_of_a_host_atom_Å": 0.22, "the_cell's_moment_μB": 2, "moment_on_the_guest_μB": 1.04, "highest_filled_orbital": {"eV": 0.21, "percent_on_the_guest": 40}, "lowest_empty_orbital": {"eV": 0.62, "percent_on_the_guest": 40}}, "-1": {"no_atom_moved_in_this_functional": true, "nearest_atoms_Å": {"Se": [2.3, 2.31, 2.32, 2.32], "Mo": [2.81]}, "largest_move_of_a_host_atom_Å": 0.16, "the_cell's_moment_μB": 1, "moment_on_the_guest_μB": 0.41, "highest_filled_orbital": {"eV": 0.39, "percent_on_the_guest": 27}, "lowest_empty_orbital": {"eV": 0.72, "percent_on_the_guest": 28}}, "-2": {"no_atom_moved_in_this_functional": true, "nearest_atoms_Å": {"Se": [2.29, 2.31, 2.32, 2.32], "Mo": [2.75]}, "largest_move_of_a_host_atom_Å": 0.17, "the_cell's_moment_μB": 0, "highest_filled_orbital": {"eV": 0.58, "percent_on_the_guest": 27}, "lowest_empty_orbital": {"eV": 1.26, "percent_on_the_guest": 1}}}}, "HSE06": {"moments_and_shares": "Hirshfeld's and Voronoi's, in our DFT code", "by_charge": {"+2": {"nearest_atoms_Å": {"Se": [2.5, 2.5, 2.5, 2.5, 2.5, 2.51]}, "largest_move_of_a_host_atom_Å": 0.11, "the_cell's_moment_μB": 0, "highest_filled_orbital": {"eV": -0.27, "percent_on_the_guest": 0}, "lowest_empty_orbital": {"eV": 0.98, "percent_on_the_guest": 34}}, "+1": {"nearest_atoms_Å": {"Se": [2.36, 2.38, 2.39, 2.39], "Mo": [2.88]}, "largest_move_of_a_host_atom_Å": 0.27, "the_cell's_moment_μB": 3, "moment_on_the_guest_μB": 1.78, "highest_filled_orbital": {"eV": -0.05, "percent_on_the_guest": 16}, "lowest_empty_orbital": {"eV": 1.06, "percent_on_the_guest": 28}}, "0": {"nearest_atoms_Å": {"Se": [2.33, 2.33, 2.35, 2.39], "Mo": [2.84]}, "largest_move_of_a_host_atom_Å": 0.2, "the_cell's_moment_μB": 2, "moment_on_the_guest_μB": 1.16, "highest_filled_orbital": {"eV": 0.22, "percent_on_the_guest": 36}, "lowest_empty_orbital": {"eV": 1.23, "percent_on_the_guest": 22}}, "-1": {"nearest_atoms_Å": {"Se": [2.31, 2.31, 2.32, 2.32], "Mo": [2.81]}, "largest_move_of_a_host_atom_Å": 0.14, "the_cell's_moment_μB": 1, "moment_on_the_guest_μB": 0.47, "highest_filled_orbital": {"eV": 0.46, "percent_on_the_guest": 23}, "lowest_empty_orbital": {"eV": 1.28, "percent_on_the_guest": 20}}, "-2": {"nearest_atoms_Å": {"Se": [2.3, 2.31, 2.31, 2.31], "Mo": [2.72]}, "largest_move_of_a_host_atom_Å": 0.16, "the_cell's_moment_μB": 0, "highest_filled_orbital": {"eV": 0.68, "percent_on_the_guest": 22}, "lowest_empty_orbital": {"eV": 1.66, "percent_on_the_guest": 0}}}}, "DD-RSH-CAM": {"moments_and_shares": "Hirshfeld's and Voronoi's, in our DFT code", "by_charge": {"+2": {"no_atom_moved_in_this_functional": true, "nearest_atoms_Å": {"Se": [2.5, 2.51, 2.51, 2.51, 2.51, 2.52]}, "largest_move_of_a_host_atom_Å": 0.11, "the_cell's_moment_μB": 0, "highest_filled_orbital": {"eV": -0.25, "percent_on_the_guest": 0}, "lowest_empty_orbital": {"eV": 1.02, "percent_on_the_guest": 33}}, "+1": {"nearest_atoms_Å": {"Se": [2.36, 2.39, 2.4, 2.4], "Mo": [2.89]}, "largest_move_of_a_host_atom_Å": 0.28, "the_cell's_moment_μB": 3, "moment_on_the_guest_μB": 1.89, "highest_filled_orbital": {"eV": -0.09, "percent_on_the_guest": 12}, "lowest_empty_orbital": {"eV": 1.13, "percent_on_the_guest": 25}}, "0": {"nearest_atoms_Å": {"Se": [2.33, 2.34, 2.35, 2.4], "Mo": [2.85]}, "largest_move_of_a_host_atom_Å": 0.21, "the_cell's_moment_μB": 2, "moment_on_the_guest_μB": 1.27, "highest_filled_orbital": {"eV": 0.26, "percent_on_the_guest": 35}, "lowest_empty_orbital": {"eV": 1.27, "percent_on_the_guest": 20}}, "-1": {"nearest_atoms_Å": {"Se": [2.31, 2.31, 2.32, 2.32], "Mo": [2.81]}, "largest_move_of_a_host_atom_Å": 0.15, "the_cell's_moment_μB": 1, "moment_on_the_guest_μB": 0.56, "highest_filled_orbital": {"eV": 0.45, "percent_on_the_guest": 35}, "lowest_empty_orbital": {"eV": 1.3, "percent_on_the_guest": 19}}, "-2": {"nearest_atoms_Å": {"Se": [2.3, 2.3, 2.31, 2.31], "Mo": [2.72]}, "largest_move_of_a_host_atom_Å": 0.16, "the_cell's_moment_μB": 0, "highest_filled_orbital": {"eV": 0.65, "percent_on_the_guest": 21}, "lowest_empty_orbital": {"eV": 1.65, "percent_on_the_guest": 0}}}}}, "structure": {"host": {"relaxed_in": "r²SCAN+rVV10", "relaxed_by": "our DFT code", "cell": {"a": 3.305, "c": 13.093}, "sites": [["Mo", "2c", "1/3", "2/3", 0.25], ["Se", "4f", "1/3", "2/3", 0.6234]], "starting_structure": "a calculated one from the Materials Project"}, "defect_in_r²SCAN+rVV10": {"supercell_vectors_Å": [[9.916, 0.0, 0.0], [4.958, 8.588, 0.0], [0.0, 0.0, 13.093]], "the_16_nearest_atoms_from_the_guest_by_charge_Å": {"+2": [["Se", 0.0, -1.83, 1.69], ["Se", -1.58, 0.92, 1.69], ["Se", 0.01, 1.83, -1.69], ["Se", -1.58, -0.92, -1.7], ["Se", 1.6, -0.92, -1.69], ["Se", 1.6, 0.92, 1.69], ["Mo", -1.67, -0.96, 3.36], ["Mo", -1.66, 0.97, -3.36], ["Mo", 0.01, -1.93, -3.36], ["Mo", 0.0, 1.93, 3.36], ["Mo", 1.67, -0.96, 3.36], ["Mo", 1.67, 0.96, -3.36], ["Se", -3.29, -1.89, 1.66], ["Se", -3.29, 1.9, -1.66], ["Se", 3.3, -1.89, 1.66], ["Se", 3.3, 1.9, -1.66]], "+1, not settled": [["Se", 0.01, 0.01, -2.35], ["Se", -1.75, -1.01, 1.23], ["Se", 1.77, -0.99, 1.23], ["Se", 0.02, 2.02, 1.23], ["Mo", 0.0, 0.0, 2.87], ["Se", -3.28, 0.0, -2.16], ["Se", -1.64, -2.84, -2.16], ["Se", -1.63, 2.87, -2.16], ["Se", 1.67, -2.85, -2.16], ["Se", 3.31, 0.0, -2.16], ["Se", 1.65, 2.87, -2.16], ["Se", 0.02, -3.81, 1.21], ["Se", -3.29, 1.92, 1.21], ["Se", 3.33, 1.92, 1.21], ["Mo", -1.68, -0.97, -3.87], ["Mo", 1.71, -0.97, -3.87]], "0, not settled": [["Se", 0.11, -0.02, -2.32], ["Se", -1.68, -1.08, 1.2], ["Se", 0.14, 2.0, 1.2], ["Se", 1.81, -0.99, 1.17], ["Mo", 0.08, -0.02, 2.85], ["Se", -3.19, -0.04, -2.17], ["Se", -1.54, 2.83, -2.17], ["Se", -3.19, 1.88, 1.2], ["Se", -1.56, -2.87, -2.17], ["Se", 1.74, 2.83, -2.17], ["Se", 1.76, -2.88, -2.17], ["Se", 0.1, -3.84, 1.2], ["Se", 3.39, -0.04, -2.17], ["Se", 3.42, 1.9, 1.2], ["Mo", -1.58, -1.0, -3.87], ["Mo", -3.23, -0.03, 2.87]], "-1": [["Se", 0.01, 0.0, -2.3], ["Se", -1.75, -1.0, 1.14], ["Se", 1.76, -0.98, 1.14], ["Se", 0.03, 2.02, 1.14], ["Mo", 0.01, 0.0, 2.81], ["Se", -3.27, -0.01, -2.2], ["Se", -1.64, -2.83, -2.2], ["Se", -1.62, 2.87, -2.2], ["Se", 1.67, -2.84, -2.2], ["Se", 3.3, 0.0, -2.2], ["Se", 1.65, 2.86, -2.2], ["Se", 0.02, -3.79, 1.18], ["Se", -3.28, 1.92, 1.18], ["Se", 3.32, 1.92, 1.18], ["Mo", -1.66, -0.96, -3.9], ["Mo", 0.02, 1.96, -3.9]], "-2": [["Se", 0.01, 0.01, -2.29], ["Se", -1.78, -1.01, 1.08], ["Se", 1.8, -0.98, 1.08], ["Se", 0.04, 2.06, 1.08], ["Mo", 0.01, 0.01, 2.75], ["Se", -1.63, -2.82, -2.22], ["Se", -3.26, 0.0, -2.22], ["Se", 0.02, -3.79, 1.16], ["Se", 1.67, -2.83, -2.23], ["Se", -3.28, 1.92, 1.16], ["Se", -1.62, 2.87, -2.23], ["Se", 3.3, 0.01, -2.23], ["Se", 1.66, 2.87, -2.23], ["Se", 3.33, 1.93, 1.16], ["Mo", 1.67, -2.87, 2.83], ["Mo", -1.64, -2.88, 2.84]]}}}, "notes": {"on all the methods": ["Charges from +4 to −2 were calculated, in a supercell of 54 atoms whose images lie 9.9 Å apart. There, at one mean-value k-point, away from Γ, VASP relaxed 87 defect structures with PBEsol, and then, with r²SCAN+rVV10, the best at each charge that the defect held. A relaxation stops, often at its first step in the second functional, once it is predicted to gain under 4 meV more in the first or 8 meV in the second (16 after its first step), and that gain is counted. One that runs out of steps may have up to 50 meV left. The size correction (after Kumagai and Oba) uses a static permittivity of 6.8 to 16.4 by axis. That correction takes the crystal as uniform, and served for the search's comparisons of sites, structures and spins in PBEsol and r²SCAN+rVV10, and for relaxation energies. For the formation energies and levels it was then replaced, in each functional and supercell, by a like correction for a Gaussian charge in a stack of dielectric slabs, one for each layer, with 0.6 Å of vacuum between them and the same overall permittivities. That includes a dipole across the nearest gap between layers, whose size was matched to the far atoms' potentials. None of the tests against measurements used the slabs. Of the structures in PBEsol, 60 began from random places, at charges of +2, +1, 0, −1 and −2. Where PBEsol left other forms near the best there, the lowest few were relaxed in r²SCAN+rVV10 too. Last, four in PBEsol began from the best structure of a nearby charge. That stage found no clearly lower state that is counted.", "Only its likeliest places and some random ones were calculated, so a lower one may have been missed.", "A guest that takes a host atom's site, and leaves that atom between the others, can count as this defect too, but the search often misses such forms. The values aren't compared with those of the two as separate defects, which may cost less.", "Only the nearest neighbours are listed, so longer bonds may be left out.", "Every value leaves out spin–orbit coupling, which in r²SCAN+rVV10 hardly changes the host's gap.", "The host was relaxed with its symmetry kept. On a coarser k-mesh that both codes took, VASP's gap with the supercell's PAW files differs from our DFT code's in HSE06 by −0.001 eV (−0.1%), and in DD-RSH-CAM by +0.014 eV (+1.0%).", "DD-RSH-CAM's share of exact exchange comes from the electronic permittivity in r²SCAN, and wasn't made self-consistent. Fitted to the screening in the random-phase approximation on r²SCAN's bands, its inverse range is 1.35 Å⁻¹.", "The search can still miss a lower structure. In 91 settled defects of a random sample, twelve further random starting structures at each charge that they held lowered the least energy at some Fermi level by over 0.1 eV in 11, in r²SCAN's first supercell. The median of those falls was 0.4 eV (17% of the gap), and the largest 1.9 eV. Counting unstable charges too, 27 of 424 states fell by over 0.1 eV. This record's values include no such further random structures.", "To scale any error here, 0.1 eV is 7.2% of this crystal's gap in HSE06. The tests and other runs of ours that the methods' notes cite mostly used earlier builds of the programs."], "on r²SCAN+rVV10": ["Aligned by the mean electrostatic potential, HSE06's valence-band top lies 0.24 eV below r²SCAN+rVV10's, and its conduction-band bottom 0.18 eV above r²SCAN+rVV10's, whose gap is 0.98 eV with the supercell's settings. Unless it is said below, a deep level stays put while those edges move, so its depth changes by that edge's shift.", "With r²SCAN+rVV10, VASP also relaxed the states that are stable or nearly so in a larger supercell, of 114 atoms whose images lie 14.4 Å apart, and corrected them likewise. That changed their energies by −0.10 eV at +2, +0.01 eV at +1, +0.01 eV at 0, 0.00 eV at −1 and 0.00 eV at −2. In that cell they and the perfect crystal were last relaxed with four k-points in place of one, which by itself changed their energies by up to 0.02 eV. The results include those changes, while the structures and the relaxation that follows a capture are the first cell's. Any other charge takes the change of the nearest one that was repeated. Counting from the valence-band top, the first cell alone gave (+2/+1) at 0.28 eV; (+1/0) at 0.47 eV; (0/−1) at 0.84 eV; (−1/−2) at 1.16 eV. A still larger cell might move (+2/+1) by up to as much again, either way.", "At a charge of +2, it has 6 Se at 2.50 Å. At a charge of +1, with three unpaired electrons and 57% of the atoms' spin on one Ru, it has 4 Se at 2.36 Å. At a charge of 0, with two unpaired electrons and 56% of the atoms' spin on one Ru, it has 4 Se at 2.32 to 2.37 Å. At a charge of −1, with one unpaired electron and 36% of the atoms' spin on one Ru, it has 4 Se at 2.31 Å. At a charge of −2, it has 4 Se at 2.29 to 2.32 Å and 1 Mo at 2.75 Å.", "From its element at 0 K, whatever else that would form, it costs 0.09 eV less.", "At a charge of −1 the defect can capture a hole from the valence-band top, which frees 0.83 eV. The atoms then move, by 1.6 amu^½ Å in mass-weighted distance, and give 0.09 eV to phonons, so the emission peaks at 0.74 eV. By the forces that set off that motion, the phonons' mean energy is 28 meV, and so the Huang–Rhys factor is 3.4. That makes the band 0.12 eV wide at half its height in the cold, and 0.17 eV at 300 K. The two states' parabolas cross 1.5 eV up, which is the classical barrier to capture without light. Any error in HSE06's gap passes into these energies. Stiff modes rule the phonons' mean energy, so the Huang–Rhys factor is a lower bound. This isn't the light of a transition within Ru's own d or f shells, which wasn't calculated. In our tests of an earlier version of this method in GaN, emission peaks were 0.15 to 0.9 eV too low, or 4 to 26% of its gap.", "Each layer's mean position in its plane was held, since in a supercell one defect can make whole layers slide, as it couldn't in a large crystal. Where Ru has a partly filled d or f shell, its levels are less sure, since r²SCAN misplaces such a shell. The spin isn't settled, since in the first supercell, with one unpaired electron the charge of +1 lies only about 0.09 eV higher than with three; and with no unpaired electrons the charge of 0 lies only about 0.07 eV higher than with two. That near the conduction-band bottom, and at so high a charge, (−1/−2) may not lie in the gap at all, given the error of the correction for the cell's size.", "The charge +1 is stable by only 0.04 eV, which is within this method's error, so it may not be stable at all.", "The chemical potentials rest on energies at 0 K in r²SCAN+rVV10, by our DFT code, of the elements, the host and any competing phases, each relaxed within its symmetry and searched for lower magnetic states in small cells. Those phases were picked from lists of known and predicted crystals by earlier calculations and learned potentials' estimates, so one may have been missed. Unmeasured cells that seem to be only the host with a little of the guest weren't counted.", "The potentials depend on a compound of which our lists have no measured structure. If it isn't really so stable, the defect would usually cost less."], "on HSE06": ["Our DFT code then relaxed the perfect cell and eight of the defect's structures in HSE06, on the same lattice but without dispersion forces. The perfect cell's atoms moved by up to 0.02 Å, which gained 0.16 eV, and the defect's structures were given the same moves beforehand. The valence-band top and the gap of 1.41 eV are HSE06's by our DFT code for the crystal's own cell, whose atoms were relaxed likewise, but on a k-mesh and with its symmetry kept. That widened the gap by 0.02 eV.", "At each structure's end our DFT code searched for a lower electronic state, with the net spin free. The atoms were held in that search, so it can miss a state that is lower only once they have moved. For the states that count it found none more than 0.03 eV lower.", "With r²SCAN+rVV10, VASP also relaxed the states that are stable or nearly so in a larger supercell, of 114 atoms whose images lie 14.4 Å apart, and corrected them likewise. That changed their energies by −0.10 eV at +2, +0.01 eV at +1, +0.01 eV at 0, 0.00 eV at −1 and 0.00 eV at −2. In that cell they and the perfect crystal were last relaxed with four k-points in place of one, which by itself changed their energies by up to 0.02 eV. HSE06 wasn't run in that cell, and its energies at those charges are given the same changes. A still larger cell might move a level by up to as much again, either way. Any other charge takes the change of the nearest one that was repeated.", "As the Fermi level rises through the gap, the defect's charge goes from +2 to +1, then 0, then −1, then −2. (+2/+1) lies 0.40 eV above the valence-band top and 1.01 eV below the conduction-band bottom. (+1/0) lies 0.58 eV above the valence-band top and 0.83 eV below the conduction-band bottom. (0/−1) lies 0.96 eV above the valence-band top and 0.45 eV below the conduction-band bottom. (−1/−2) lies 1.23 eV above the valence-band top and 0.19 eV below the conduction-band bottom.", "Counting from the valence-band top, the study from r²SCAN+rVV10's energies, in HSE06's gap of 1.39 eV on r²SCAN's structure, has (+2/+1) at 0.39 eV; (+1/0) at 0.48 eV; (0/−1) at 0.83 eV; (−1/−2) at 1.16 eV.", "At a charge of +2, it has 6 Se at 2.50 Å. At a charge of +1, with three unpaired electrons and 57% of the atoms' spin on one Ru, it has 4 Se at 2.36 to 2.39 Å and 1 Mo at 2.88 Å. At a charge of 0, with two unpaired electrons and 52% of the atoms' spin on one Ru, it has 4 Se at 2.33 to 2.39 Å and 1 Mo at 2.84 Å. At a charge of −1, with one unpaired electron and 33% of the atoms' spin on one Ru, it has 4 Se at 2.31 Å and 1 Mo at 2.81 Å. At a charge of −2, it has 4 Se at 2.31 Å and 1 Mo at 2.72 Å.", "The defect's own relaxation in HSE06 gained 0.01 eV at +2, 0.02 eV at +1, 0.01 eV at 0, 0.01 eV at −1 and 0.02 eV at −2.", "At a charge of +1 the defect can capture an electron from the conduction-band bottom, which frees 0.83 eV. The atoms then move, by 1.8 amu^½ Å in mass-weighted distance, and give 0.09 eV to phonons, so the emission peaks at 0.74 eV. By the forces that set off that motion, the phonons' mean energy is 26 meV, and so the Huang–Rhys factor is 3.4. That makes the band 0.11 eV wide at half its height in the cold, and 0.17 eV at 300 K. The two states' parabolas cross 1.5 eV up, which is the classical barrier to capture without light. Any error in HSE06's gap passes into these energies. Stiff modes rule the phonons' mean energy, so the Huang–Rhys factor is a lower bound. This isn't the light of a transition within Ru's own d or f shells, which wasn't calculated. This hybrid's light, as it's calculated here, wasn't checked against measurement.", "Each layer's mean position in its plane was held, since in a supercell one defect can make whole layers slide, as it couldn't in a large crystal. Where Ru has a partly filled d or f shell, its levels are less sure, since its starting structures and spins come from semilocal functionals, and a hybrid too can misplace such a shell. That near the conduction-band bottom, and at so high a charge, (−1/−2) may not lie in the gap at all, given the error of the correction for the cell's size.", "The charge +1 is stable by only 0.09 eV, which is within this method's error, so it may not be stable at all."], "on DD-RSH-CAM": ["Our DFT code then relaxed the perfect cell and eight of the defect's structures in DD-RSH-CAM, on the same lattice but without dispersion forces. The perfect cell's atoms moved by up to 0.02 Å, which gained 0.14 eV, and the defect's structures were given the same moves beforehand. The valence-band top and the gap of 1.38 eV are DD-RSH-CAM's by our DFT code for the crystal's own cell, whose atoms were relaxed likewise, but on a k-mesh and with its symmetry kept. That widened the gap by 0.02 eV. DD-RSH-CAM's share of exact exchange falls from 100% at short range to 8% at long range, which is the inverse of the crystal's electronic permittivity, and is half way between at 0.4 Å. Where a band edge is made of d levels whose shell isn't full, DD-RSH-CAM's gap can be far too wide: by 1 to 3 eV in the monoxides from MnO to NiO (Liu et al., 2020, J. Phys.: Condens. Matter 32, 015502). In our tests it is 0.7 eV too wide in TiO₂, whose shell is empty, and in LiCoO₂, whose cobalt has no moment, it is 6.5 eV where HSE06 gives 4.2.", "At each structure's end our DFT code searched for a lower electronic state, with the net spin free. The atoms were held in that search, so it can miss a state that is lower only once they have moved. For the states that count it found none more than 0.03 eV lower.", "With r²SCAN+rVV10, VASP also relaxed the states that are stable or nearly so in a larger supercell, of 114 atoms whose images lie 14.4 Å apart, and corrected them likewise. That changed their energies by −0.10 eV at +2, +0.01 eV at +1, +0.01 eV at 0, 0.00 eV at −1 and 0.00 eV at −2. In that cell they and the perfect crystal were last relaxed with four k-points in place of one, which by itself changed their energies by up to 0.02 eV. DD-RSH-CAM wasn't run in that cell, and its energies at those charges are given the same changes. A still larger cell might move a level by up to as much again, either way. Any other charge takes the change of the nearest one that was repeated.", "As the Fermi level rises through the gap, the defect's charge goes from +2 to +1, then 0, then −1, then −2. (+2/+1) lies 0.28 eV above the valence-band top and 1.10 eV below the conduction-band bottom. (+1/0) lies 0.66 eV above the valence-band top and 0.73 eV below the conduction-band bottom. (0/−1) lies 1.01 eV above the valence-band top and 0.37 eV below the conduction-band bottom. (−1/−2) lies 1.23 eV above the valence-band top and 0.15 eV below the conduction-band bottom.", "Counting from the valence-band top, the study from r²SCAN+rVV10's energies, in HSE06's gap of 1.4 eV, has (+2/+1) at 0.39 eV; (+1/0) at 0.48 eV; (0/−1) at 0.83 eV; (−1/−2) at 1.16 eV. That puts (+2/+1) 1.01 eV, (+1/0) 0.92 eV, (0/−1) 0.56 eV and (−1/−2) 0.24 eV below HSE06's conduction-band bottom.", "At a charge of +2, it has 6 Se at 2.51 Å. At a charge of +1, with three unpaired electrons and 58% of the atoms' spin on one Ru, it has 4 Se at 2.36 to 2.40 Å. At a charge of 0, with two unpaired electrons and 53% of the atoms' spin on one Ru, it has 4 Se at 2.33 to 2.40 Å. At a charge of −1, with one unpaired electron and 35% of the atoms' spin on one Ru, it has 4 Se at 2.31 Å and 1 Mo at 2.81 Å. At a charge of −2, it has 4 Se at 2.31 Å and 1 Mo at 2.72 Å.", "The defect's own relaxation in DD-RSH-CAM gained 0.00 eV at +2, 0.03 eV at +1, 0.01 eV at 0, 0.01 eV at −1 and 0.02 eV at −2.", "At a charge of +1 the defect can capture an electron from the conduction-band bottom, which frees 0.73 eV. The atoms then move, by 1.9 amu^½ Å in mass-weighted distance, and give 0.09 eV to phonons, so the emission peaks at 0.63 eV. By the forces that set off that motion, the phonons' mean energy is 26 meV, and so the Huang–Rhys factor is 3.6. That makes the band 0.12 eV wide at half its height in the cold, and 0.17 eV at 300 K. The two states' parabolas cross 1.1 eV up, which is the classical barrier to capture without light. Any error in DD-RSH-CAM's gap passes into these energies. Stiff modes rule the phonons' mean energy, so the Huang–Rhys factor is a lower bound. This isn't the light of a transition within Ru's own d or f shells, which wasn't calculated. This hybrid's light, as it's calculated here, wasn't checked against measurement.", "Each layer's mean position in its plane was held, since in a supercell one defect can make whole layers slide, as it couldn't in a large crystal. Where Ru has a partly filled d or f shell, its levels are less sure, since its starting structures and spins come from semilocal functionals, and a hybrid too can misplace such a shell. That near the valence-band top, and at so high a charge, (+2/+1) may not lie in the gap at all, given the error of the correction for the cell's size. That near the conduction-band bottom, and at so high a charge, (−1/−2) may not lie in the gap at all, given the error of the correction for the cell's size.", "The charge −1 is stable by only 0.11 eV, which is within this method's error, so it may not be stable at all."]}, "run_times": ["HSE06 single point, with a search for lower states, in our DFT code, 2 runs (54 to 55 atoms): 1,041 to 1,137 s each on 8 vCPUs (AMD EPYC, Intel Xeon).", "HSE06 relaxation, with a search for lower states, in our DFT code, 10 runs (54 to 55 atoms): 690 to 4,075 s each on 8 vCPUs (AMD EPYC, Intel Xeon).", "HSE06 band edges of the host in our DFT code, 2 runs (6 atoms): 7 to 11 s each on 16 vCPUs (Intel Xeon).", "HSE06 relaxation of the host's own cell in our DFT code (6 atoms): 10 s on 8 vCPUs (AMD EPYC).", "DD-RSH-CAM single point, with a search for lower states, in our DFT code, 2 runs (54 to 55 atoms): 1,237 to 1,826 s each on 8 vCPUs (AMD EPYC, Intel Xeon).", "DD-RSH-CAM relaxation, with a search for lower states, in our DFT code, 10 runs (54 to 55 atoms): 698 to 3,895 s each on 8 vCPUs (AMD EPYC, Intel Xeon).", "DD-RSH-CAM band edges of the host in our DFT code, 2 runs (6 atoms): 12 to 14 s each on 16 vCPUs (Intel Xeon).", "DD-RSH-CAM relaxation of the host's own cell in our DFT code (6 atoms): 13 s on 8 vCPUs (AMD EPYC).", "HSE06 single point of a reference in our DFT code (2 atoms): 35 s on 8 vCPUs (AMD EPYC).", "r²SCAN+rVV10 single point, with a search for lower states, in our DFT code, 6 runs (54 to 55 atoms): 124 to 350 s each on 8 vCPUs (AMD EPYC, Intel Xeon).", "r²SCAN+rVV10 single point of a reference in our DFT code (2 atoms): 4 s on 8 vCPUs (AMD EPYC).", "G₀W₀ of the host in our DFT code (6 atoms): 16 s on 16 vCPUs (AMD EPYC).", "G₀W₀ of a doped supercell in our DFT code (55 atoms): 106 s on 16 vCPUs (Intel Xeon)."]}